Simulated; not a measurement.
{"material": "amorphous Hf₇₄Si₁₉Al₇ oxynitride with 48% N", "nominal_atomic_percent": {"Al": 2.71, "Hf": 28.63, "N": 29.43, "O": 31.88, "Si": 7.35}, "how_its_cells_were_made": "The learned potential PET-MAD-S 1.6 cooled 6 melts of about 100 atoms (starting temperature 3900 to 4500 K) at 86 to 280 K/ps, with its pressure corrected to DFT's, to 45% of their starting temperature, and then to 300 K in a few ps. VASP, in r²SCAN+rVV10 without spin, then relaxed each glass's atoms and volume at 0 K. Springs kept the hot anions from pairing. So fast a quench leaves more disorder than a real glass has, and the composition may really crystallise or unmix.", "cell": "Number 5 of 6. One cell's values scatter about the glass's.", "atoms_in_the_cell": {"Al": 3, "Hf": 28, "N": 29, "O": 31, "Si": 7}, "structure": {"method": "A learned potential's quench, last relaxed in r²SCAN+rVV10 by our DFT code.", "cubic_cell_side_angstrom": 10.652, "positions_angstrom": {"Al": [[4.12, 2.12, 5.18], [1.09, 6.56, 1.74], [7.58, 1.37, 10.37]], "Hf": [[0.98, 8.35, 4.3], [4.88, 3.06, 0.37], [4.82, 1.59, 8.48], [1.3, 1.37, 5.82], [9.49, 3.11, 4.73], [7.81, 8.66, 9.05], [8.95, 10.17, 4.39], [7.75, 3.87, 8.5], [6.62, 4.52, 4.91], [0.84, 5.39, 4.96], [6.84, 6.53, 1.38], [1.63, 2.47, 2.35], [5.23, 9.75, 0.2], [2.26, 6.65, 7.54], [10.41, 6.48, 9.78], [3.8, 6.75, 10.4], [5.93, 9.94, 6.31], [9.13, 9.0, 1.25], [3.98, 4.99, 2.59], [1.79, 3.99, 10.28], [8.61, 1.09, 7.17], [5.93, 6.47, 7.37], [0.1, 1.2, 9.6], [3.35, 10.41, 3.57], [9.0, 6.68, 6.39], [0.04, 9.22, 7.32], [1.55, 9.57, 0.91], [9.52, 3.69, 0.95]], "N": [[7.36, 0.23, 3.12], [0.21, 5.6, 7.16], [2.6, 4.93, 4.02], [6.39, 2.73, 9.66], [3.3, 1.97, 6.84], [9.11, 3.26, 6.95], [7.14, 6.6, 5.52], [1.8, 7.07, 5.58], [0.62, 2.48, 0.47], [3.61, 3.31, 9.22], [1.84, 6.02, 9.57], [4.61, 6.35, 5.66], [1.12, 3.13, 8.33], [7.81, 10.23, 6.01], [8.86, 1.91, 9.2], [0.33, 7.89, 0.72], [3.02, 3.54, 1.37], [7.59, 2.95, 3.98], [7.43, 8.31, 2.36], [5.58, 8.78, 4.44], [7.25, 10.16, 10.44], [9.68, 4.52, 9.46], [5.81, 6.0, 3.21], [4.75, 3.73, 4.72], [9.93, 1.09, 5.13], [6.33, 8.45, 7.72], [9.9, 8.45, 5.58], [3.28, 8.8, 10.45], [1.89, 8.64, 7.97]], "O": [[6.39, 4.28, 6.97], [1.87, 10.14, 5.06], [2.87, 6.38, 1.59], [9.12, 10.09, 8.37], [9.35, 5.19, 4.95], [8.13, 2.08, 1.35], [4.2, 10.25, 8.28], [0.37, 5.16, 0.94], [5.12, 5.2, 0.64], [7.76, 6.03, 8.2], [5.68, 2.36, 2.11], [4.18, 6.55, 8.44], [4.78, 0.53, 4.91], [10.24, 9.41, 2.93], [8.09, 5.03, 1.27], [4.6, 0.99, 10.46], [9.67, 7.73, 8.27], [2.67, 1.75, 4.13], [8.48, 7.46, 10.63], [0.38, 0.63, 7.49], [10.44, 3.32, 2.87], [1.88, 0.07, 9.7], [2.25, 0.56, 2.0], [0.43, 6.63, 3.34], [5.69, 7.69, 0.03], [6.42, 1.16, 7.37], [2.35, 8.81, 2.76], [5.01, 9.93, 2.18], [2.94, 4.63, 6.79], [0.85, 3.28, 5.41], [10.31, 10.47, 0.39]], "Si": [[2.84, 9.59, 8.97], [10.41, 4.09, 7.87], [3.71, 4.96, 5.32], [5.76, 7.09, 4.57], [2.73, 3.27, 7.76], [6.39, 9.46, 3.06], [7.13, 1.89, 2.72]]}}, "density": {"method": "The volume that VASP's r²SCAN+rVV10 gave after the learned potential's quench.", "known_error": "It was 4% from the measured density (root mean square) in 45 oxide glasses and dense films.", "g_per_cm3": 8.49}, "thermal_conductivity": {"method": "Calculated by the harmonic theory of Allen and Feldman, in r²SCAN+rVV10 without spin, by our plane-wave PAW DFT code. That relaxed the cell's atoms again at its volume, to 0.003 eV/Å, and found its force constants by perturbation theory, at 500 eV and Γ. They were interpolated to 4×4×4 wavevectors, with the long-ranged forces of the Born charges. A mode's diffusivity sums its couplings to the others by the heat flux, and we gave that sum's delta function a Gaussian's standard deviation of 1.3 meV, which is four spacings of the lower half of the modes. The modes have Bose–Einstein statistics, and the structure is frozen at every temperature. Anharmonicity, the long free paths of sound waves, any electrons' heat and a film's interfaces are left out.", "known_error": "It usually reads low, and it failed its check on films. For about 55 bulk oxide glasses at room temperature, it gave a median 0.8 of the measured value, and 0.65 to 1.1 for eight in ten. About a quarter of those were measured as diffusivities, which we multiplied by our own heat capacities. For 19 oxide and nitride films the median was 0.8 too, but that range was 0.5 to 1.6, and it predicted the changes between one laboratory's films no better than assuming none. In–Zn and In–Ga–Zn oxides read 0.45 to 0.75, and no oxide of Hf or Zr could be checked. Other temperatures are nearly unchecked, and the cold values can be much lower still, as Si₃N₄'s was at 100 K.", "at_300_k_w_per_m_k": 0.774, "along_x_y_and_z_at_300_k_w_per_m_k": [0.774, 0.796, 0.753], "by_temperature_w_per_m_k": {"100 K": 0.364, "150 K": 0.505, "200 K": 0.619, "250 K": 0.708, "300 K": 0.774, "400 K": 0.861, "500 K": 0.912, "600 K": 0.943}}, "dielectric_response": {"method": "Perturbation theory in r²SCAN+rVV10 by our DFT code, on a shifted 2×2×2 mesh, with the ions' part from the harmonic modes at Γ. One soft mode can dominate that part in a cell.", "known_error": "These weren't themselves checked against measurements. In 356 oxide cells both constants were a median 2% above those of a method in VASP, whose static constant erred by about 25% against measured oxides. That one was 1.6 to 1.8 times too high for five of nine films with much La or Zr, and only 0.4 to 0.6 of the four highest measured constants, those of Nb₂O₅, SrTa₂O₆, LaLuO₃ and a bismuth borate.", "electronic_dielectric_constant": 5.28, "static_dielectric_constant": 19.9, "mean_born_charges_e": {"Al": 2.92, "Hf": 4.88, "N": -3.04, "O": -2.61, "Si": 3.38}}, "notes_on_the_results": {"remarks": ["1 of the 6 melts showed Bragg peaks at first, and ended amorphous only when cooled again, faster."]}, "run_times": ["r²SCAN+rVV10 relaxation, perturbation theory with a field and Allen–Feldman sums in our DFT code (98 atoms): 709 s on 16 vCPUs (AMD EPYC)."]}